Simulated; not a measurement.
{"formula": "InTe", "space_group": "C2/m", "property": "Bader charges", "method": {"name": "r²SCAN+rVV10, with Bader's analysis of the density", "program": "our DFT code", "known_error": "In our tests on over 100 crystals, our DFT code's and VASP's mean charges of an element differed by 0.01 e in the median, and by about 0.3 e at most, in perchlorates, where our DFT code's match a calculation with all the electrons."}, "notes": ["A Bader charge is not an oxidation state: in a salt it's usually smaller, and in an alloy it also counts how the atoms share the space.", "Our own script averages the atoms' charges, and gives any maximum of the density on a bond between two like atoms of a non-metal or metalloid to those atoms.", "The values leave out spin–orbit coupling."], "caution": "The crystal's structure or ground state is in some doubt; see the notes after the results.", "structure": {"cell": {"a": 12.181, "b": 4.417, "c": 5.07, "beta": 109.17}, "sites": [["In", "4i", 0.1097, 0, 0.4605], ["Te", "4i", 0.3431, 0, 0.8542]], "relaxed_in": "r²SCAN+rVV10", "starting_structure": "a calculated one from the Alexandria database"}, "values": {"mean_charges_e": {"In": 0.62, "Te": -0.62}, "mean_basin_volumes_Å3": {"In": 25.7, "Te": 38.8}}, "ground_state": {"method": "r²SCAN+rVV10", "program": "our DFT code", "energy_above_hull_meV_per_atom": 31, "magnetic_order": "none"}, "notes_on_the_results": {"notes": ["The remaining notes are on the crystal's structure and ground state.", "The crystal lies 31 meV per atom above another structure of this formula, one built by analogy with a form of InSe, in space group R3m.", "In r²SCAN+rVV10, a gap as narrow as this crystal's is often half the real one, or less."]}, "run_times": {"this_property": ["Our DFT code, r²SCAN+rVV10 single point with Bader charges (4 atoms, 320 k-points): 16 s on 4 vCPUs (AMD EPYC)."]}}